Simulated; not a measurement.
{"material": "amorphous Al₀.₉Zn₀.₁O₁.₄₅ on monolayer WS₂", "family": "amorphous insulators on monolayer channels", "design": {"channel": "WS2", "host": "Al", "guest": "Zn", "share": 0.1, "nitrogen": 0}, "what": "one cell of amorphous Al₀.₉Zn₀.₁O₁.₄₅", "formula": "Al46Zn5O74", "method": "Quenched from the melt with the learned potential PET-MAD, which also gave the vibrations, and relaxed with its cell in r²SCAN (our DFT code). The gap with vibrations is from one snapshot, so its difference from the gap at rest is noisy. A gap is at Γ. It passes over one filled level for every 20 anions, and up to as many empty ones that are spread over fewer than ten atoms. Our DFT code is version 0.2.0, and VASP is version 6.6.1, in our patched build r10. PET-MAD gives forces in two ways, as the gradient of its energy and by a quicker direct prediction, which needn't agree with it. This cell was quenched with the gradient, and the glasses in the method's own check against measurements with the direct forces. The optical permittivity is from r²SCAN in VASP.", "check_against_measurements": {"summary": "This method failed its check, against 20 barriers for holes by photoemission on MoS₂ and WS₂ of one or more layers. A change of insulator was 1.31 eV off (root mean square), where 0.5 was allowed and predicting no change gives 1.28. The values were 1.0 eV off, and the worst, one each of TiO₂ and ZnO, 2.5 eV. Three changes of channel on silica were 0.95 eV off, against 0.57. Six conduction edges by internal photoemission were from 0.4 eV too low to 1.4 eV too high. These figures are from before hydrogen was tethered to the anions in the melt. The channel's gap, which the barrier for electrons subtracts, is unchecked, as are the density, the permittivity and the bonds.", "properties": {}}, "caveats": ["By our own rule, a cell is partly crystallised if its cations' strongest Bragg peak is over half a perfect crystal's. Glassy ones have 0.15 to 0.4 of it, and some lie between.", "The hybrid's gaps of these glasses can miss those of real films by about 2 eV either way. Silica's is 9.9 eV against a measured 8.9 (Afanas'ev and Stesmans, 2000)."], "quench_ps": 14.1, "partly_crystallised": false, "density_g_cm3": 3.199, "optical_permittivity_zz": 2.764, "gap_ev": {"r2scan": 4.286, "hse06": 5.408, "dielectric_dependent_pbe0": 7.29, "dielectric_dependent_pbe0_with_vibrations": 7.015}, "cations": {"Al": {"anions_around": 4.5, "median_bond_angstrom": 1.803}, "Zn": {"anions_around": 4.2, "median_bond_angstrom": 1.982}}, "largest_force_left_ev_angstrom": 0.04, "structure_from_learned_potential": {"lattice_angstrom": [[11.271, 0.0, 0.0], [0.0, 11.271, 0.0], [0.0, 0.0, 11.271]], "sites_fractional": [["Zn", 0.4101, 0.8702, 0.0778], ["O", 0.3078, 0.1242, 0.3711], ["O", 0.0542, 0.0383, 0.2074], ["O", 0.034, 0.1888, 0.9428], ["O", 0.7032, 0.3356, 0.514], ["O", 0.5591, 0.1846, 0.6532], ["O", 0.9972, 0.502, 0.4921], ["Al", 0.4095, 0.2169, 0.7111], ["O", 0.7129, 0.9251, 0.5307], ["Zn", 0.4579, 0.3624, 0.1909], ["O", 0.032, 0.6202, 0.041], ["O", 0.8633, 0.2189, 0.1516], ["O", 0.1885, 0.3281, 0.8792], ["O", 0.0874, 0.3835, 0.1424], ["Al", 0.275, 0.4333, 0.8037], ["O", 0.9958, 0.88, 0.598], ["Al", 0.4788, 0.6244, 0.5152], ["Al", 0.3087, 0.1007, 0.217], ["Zn", 0.5693, 0.927, 0.8791], ["Al", 0.6546, 0.7583, 0.1253], ["O", 0.0819, 0.8343, 0.0497], ["Al", 0.7869, 0.0943, 0.1078], ["Al", 0.3498, 0.267, 0.4247], ["Al", 0.0516, 0.7358, 0.9281], ["Al", 0.2577, 0.5989, 0.5837], ["Zn", 0.0347, 0.2117, 0.139], ["Al", 0.7955, 0.3856, 0.8687], ["O", 0.8573, 0.016, 0.9893], ["O", 0.9691, 0.0659, 0.7429], ["Al", 0.7352, 0.3252, 0.1438], ["Al", 0.8356, 0.8587, 0.9892], ["Al", 0.2545, 0.9936, 0.7916], ["O", 0.4128, 0.3628, 0.7782], ["O", 0.5723, 0.5129, 0.5553], ["Al", 0.6794, 0.4364, 0.6325], ["Al", 0.5242, 0.3613, 0.904], ["Al", 0.2817, 0.044, 0.5119], ["O", 0.4833, 0.0024, 0.0002], ["O", 0.4424, 0.304, 0.0322], ["O", 0.9053, 0.9179, 0.3805], ["Al", 0.5103, 0.156, 0.0326], ["O", 0.3786, 0.6843, 0.6409], ["Al", 0.0414, 0.0311, 0.6168], ["O", 0.7946, 0.5407, 0.6375], ["Al", 0.063, 0.7536, 0.6585], ["O", 0.5157, 0.5272, 0.9593], ["Al", 0.8609, 0.8422, 0.5224], ["O", 0.8417, 0.4431, 0.1671], ["O", 0.8748, 0.818, 0.139], ["O", 0.9068, 0.7035, 0.4657], ["Al", 0.3408, 0.5876, 0.3204], ["Al", 0.9729, 0.478, 0.0881], ["O", 0.5242, 0.9213, 0.3157], ["Al", 0.0322, 0.4843, 0.6461], ["Al", 0.2067, 0.1741, 0.9359], ["O", 0.7285, 0.9981, 0.2159], ["O", 0.5695, 0.8359, 0.7302], ["O", 0.1814, 0.0098, 0.931], ["O", 0.6886, 0.3845, 0.9957], ["Al", 0.236, 0.8437, 0.3071], ["O", 0.746, 0.5312, 0.3829], ["O", 0.806, 0.2238, 0.8506], ["Al", 0.5621, 0.9442, 0.4682], ["Al", 0.7024, 0.8985, 0.6857], ["O", 0.1003, 0.7704, 0.2874], ["O", 0.1897, 0.9426, 0.4154], ["O", 0.7665, 0.5572, 0.8643], ["O", 0.3293, 0.2056, 0.5717], ["Al", 0.1445, 0.9756, 0.0835], ["Al", 0.6665, 0.1787, 0.7791], ["O", 0.3538, 0.8791, 0.7761], ["O", 0.3501, 0.7443, 0.3265], ["O", 0.494, 0.322, 0.4314], ["O", 0.7018, 0.0222, 0.7804], ["O", 0.1775, 0.5545, 0.3178], ["Al", 0.2074, 0.4379, 0.2194], ["O", 0.3033, 0.3398, 0.2924], ["O", 0.3391, 0.5226, 0.1613], ["Al", 0.8504, 0.5621, 0.494], ["O", 0.6213, 0.3808, 0.2449], ["Al", 0.0429, 0.0011, 0.3653], ["O", 0.6625, 0.3679, 0.7709], ["O", 0.3442, 0.5404, 0.4738], ["Al", 0.7951, 0.5733, 0.2414], ["O", 0.6823, 0.8351, 0.9932], ["O", 0.0364, 0.1017, 0.4807], ["O", 0.1345, 0.7727, 0.7994], ["Al", 0.5192, 0.7581, 0.3175], ["O", 0.9886, 0.6232, 0.7138], ["Al", 0.0334, 0.3292, 0.8667], ["O", 0.2884, 0.5544, 0.8942], ["O", 0.4589, 0.1277, 0.1904], ["Al", 0.9117, 0.1102, 0.8715], ["O", 0.5993, 0.0999, 0.4144], ["O", 0.196, 0.0116, 0.6469], ["Al", 0.5956, 0.2252, 0.5044], ["O", 0.5533, 0.2001, 0.8827], ["O", 0.9768, 0.3693, 0.7303], ["O", 0.5069, 0.7483, 0.1563], ["O", 0.3167, 0.139, 0.8155], ["O", 0.6534, 0.1757, 0.1074], ["O", 0.9333, 0.411, 0.9513], ["O", 0.5294, 0.7733, 0.4884], ["O", 0.9463, 0.6187, 0.2559], ["Al", 0.0134, 0.7324, 0.1609], ["Al", 0.606, 0.4468, 0.3967], ["O", 0.6992, 0.7633, 0.2813], ["Al", 0.8384, 0.6535, 0.7593], ["Al", 0.8082, 0.8753, 0.2705], ["O", 0.2737, 0.9428, 0.1816], ["Al", 0.6685, 0.5419, 0.984], ["O", 0.1417, 0.6889, 0.5359], ["O", 0.803, 0.7817, 0.674], ["O", 0.1943, 0.4873, 0.675], ["Al", 0.5834, 0.0592, 0.2615], ["O", 0.5095, 0.5874, 0.3465], ["O", 0.4221, 0.9637, 0.5512], ["Zn", 0.2986, 0.7269, 0.8381], ["Al", 0.0528, 0.6381, 0.391], ["Al", 0.3789, 0.5906, 0.0194], ["O", 0.713, 0.6165, 0.1095], ["O", 0.2209, 0.1558, 0.0964], ["Al", 0.4361, 0.8352, 0.6494], ["O", 0.3387, 0.7395, 0.0026], ["O", 0.9018, 0.7635, 0.887]]}, "structure_after_r2scan": {"lattice_angstrom": [[11.396, 0.008, -0.025], [0.008, 11.364, 0.111], [-0.025, 0.111, 11.033]], "sites_fractional": [["Zn", 0.4062, 0.869, 0.0762], ["O", 0.3053, 0.1256, 0.3713], ["O", 0.052, 0.037, 0.204], ["O", 0.0329, 0.1881, 0.941], ["O", 0.7004, 0.339, 0.5137], ["O", 0.5612, 0.185, 0.6529], ["O", 0.9972, 0.5045, 0.4897], ["Al", 0.4134, 0.2164, 0.714], ["O", 0.7103, 0.9242, 0.529], ["Zn", 0.4588, 0.3565, 0.1948], ["O", 0.0308, 0.6188, 0.0402], ["O", 0.8621, 0.2188, 0.1495], ["O", 0.1887, 0.3259, 0.8785], ["O", 0.0882, 0.3833, 0.1429], ["Al", 0.2768, 0.4308, 0.8038], ["O", 0.9961, 0.8793, 0.6003], ["Al", 0.4779, 0.6253, 0.5157], ["Al", 0.3081, 0.0986, 0.2159], ["Zn", 0.5676, 0.925, 0.8823], ["Al", 0.6545, 0.7578, 0.1262], ["O", 0.0804, 0.8325, 0.0484], ["Al", 0.787, 0.0945, 0.109], ["Al", 0.3505, 0.266, 0.4258], ["Al", 0.0515, 0.7351, 0.9261], ["Al", 0.2585, 0.6001, 0.5843], ["Zn", 0.035, 0.2119, 0.1407], ["Al", 0.7931, 0.3847, 0.8719], ["O", 0.8559, 0.0171, 0.9892], ["O", 0.9626, 0.0641, 0.7408], ["Al", 0.7369, 0.3245, 0.1488], ["Al", 0.8364, 0.8601, 0.9869], ["Al", 0.2578, 0.995, 0.793], ["O", 0.4129, 0.3621, 0.7761], ["O", 0.5719, 0.5152, 0.557], ["Al", 0.6793, 0.4386, 0.6335], ["Al", 0.528, 0.3633, 0.8996], ["Al", 0.2819, 0.044, 0.5128], ["O", 0.4843, 0.0031, 0.0031], ["O", 0.4471, 0.3067, 0.031], ["O", 0.9052, 0.9178, 0.3807], ["Al", 0.5082, 0.1575, 0.0325], ["O", 0.3765, 0.6845, 0.6449], ["Al", 0.0401, 0.0304, 0.617], ["O", 0.7957, 0.5392, 0.6392], ["Al", 0.0624, 0.7506, 0.6563], ["O", 0.5186, 0.528, 0.9577], ["Al", 0.8611, 0.842, 0.5245], ["O", 0.8445, 0.4412, 0.1674], ["O", 0.8749, 0.8163, 0.1399], ["O", 0.908, 0.7051, 0.4685], ["Al", 0.3416, 0.5902, 0.3172], ["Al", 0.9742, 0.4758, 0.0861], ["O", 0.5239, 0.9253, 0.3126], ["Al", 0.0354, 0.484, 0.6449], ["Al", 0.2069, 0.1734, 0.9357], ["O", 0.7299, 0.9963, 0.2166], ["O", 0.5677, 0.834, 0.7333], ["O", 0.1797, 0.0111, 0.9306], ["O", 0.6899, 0.3837, 0.0002], ["Al", 0.233, 0.8426, 0.3095], ["O", 0.7465, 0.5334, 0.3837], ["O", 0.8024, 0.2239, 0.8476], ["Al", 0.5616, 0.9497, 0.4665], ["Al", 0.6997, 0.8943, 0.6869], ["O", 0.0992, 0.7695, 0.2885], ["O", 0.1883, 0.9427, 0.4167], ["O", 0.77, 0.557, 0.8695], ["O", 0.3315, 0.2044, 0.5746], ["Al", 0.1403, 0.9721, 0.0831], ["Al", 0.666, 0.1706, 0.7799], ["O", 0.3534, 0.8806, 0.7739], ["O", 0.3491, 0.7463, 0.3249], ["O", 0.4927, 0.3238, 0.4309], ["O", 0.6996, 0.0175, 0.7814], ["O", 0.179, 0.5559, 0.316], ["Al", 0.2084, 0.4394, 0.2187], ["O", 0.3033, 0.3418, 0.2938], ["O", 0.3404, 0.5237, 0.1609], ["Al", 0.852, 0.5645, 0.4942], ["O", 0.6233, 0.3817, 0.2469], ["Al", 0.041, 0.0003, 0.3652], ["O", 0.6574, 0.3761, 0.7766], ["O", 0.3455, 0.5436, 0.4745], ["Al", 0.7994, 0.5689, 0.2403], ["O", 0.6852, 0.8345, 0.9912], ["O", 0.0319, 0.1017, 0.4778], ["O", 0.1363, 0.7686, 0.7971], ["Al", 0.5185, 0.7629, 0.3174], ["O", 0.989, 0.6206, 0.7146], ["Al", 0.035, 0.3282, 0.8644], ["O", 0.2917, 0.5511, 0.8926], ["O", 0.4554, 0.1301, 0.1905], ["Al", 0.911, 0.1128, 0.8707], ["O", 0.5999, 0.1035, 0.411], ["O", 0.1938, 0.0168, 0.6483], ["Al", 0.5967, 0.2274, 0.5011], ["O", 0.554, 0.2002, 0.8815], ["O", 0.9826, 0.3647, 0.7235], ["O", 0.5081, 0.7509, 0.1542], ["O", 0.3202, 0.138, 0.8194], ["O", 0.6509, 0.1723, 0.1148], ["O", 0.934, 0.4077, 0.9484], ["O", 0.5243, 0.7754, 0.492], ["O", 0.9468, 0.617, 0.2574], ["Al", 0.0119, 0.7312, 0.161], ["Al", 0.6059, 0.451, 0.3973], ["O", 0.6955, 0.7677, 0.2845], ["Al", 0.8403, 0.6518, 0.7613], ["Al", 0.8071, 0.8735, 0.2718], ["O", 0.2707, 0.9428, 0.1809], ["Al", 0.6687, 0.5407, 0.9868], ["O", 0.1423, 0.6879, 0.534], ["O", 0.8004, 0.7795, 0.6741], ["O", 0.1947, 0.4871, 0.6741], ["Al", 0.5857, 0.0621, 0.2546], ["O", 0.5098, 0.5922, 0.3464], ["O", 0.422, 0.9657, 0.5494], ["Zn", 0.3, 0.7249, 0.8332], ["Al", 0.0546, 0.6363, 0.391], ["Al", 0.3825, 0.5896, 0.0168], ["O", 0.7119, 0.6165, 0.1132], ["O", 0.2209, 0.1598, 0.0974], ["Al", 0.4371, 0.8342, 0.647], ["O", 0.3399, 0.7371, 0.0008], ["O", 0.9033, 0.765, 0.8857]]}, "run_times": ["r²SCAN and HSE06 on the channel in our DFT code, 2 runs (3 to 12 atoms): 22 to 28 s each on 16 vCPUs (AMD EPYC, Intel Xeon).", "melt and quench of the film with PET-MAD, 16 runs (149 atoms): 845 to 3,243 s each on 4 vCPUs (AMD EPYC, Intel Xeon).", "relaxation of the sheet on the film with PET-MAD and D3, 16 runs (185 atoms): 452 to 925 s each on 4 vCPUs (AMD EPYC).", "r²SCAN+rVV10 relaxation of the stack in our DFT code, 16 runs (185 atoms): 41 to 260 s each on 16 vCPUs (AMD EPYC, Intel Xeon).", "melt, quench and vibrations of the glass with PET-MAD, on its energy's gradient, 6 runs (125 atoms): 4,056 to 4,345 s each on 4 vCPUs (AMD EPYC).", "r²SCAN relaxation of the glass in our DFT code, 6 runs (125 atoms): 143 to 353 s each on 16 vCPUs (AMD EPYC, Intel Xeon).", "levels of the glass in our DFT code, once with HSE06 and twice with dielectric-dependent PBE0, 6 runs (125 atoms): 136 to 232 s each on 16 vCPUs (AMD EPYC, Intel Xeon)."]}